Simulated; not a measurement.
{"formula": "MnGeO3", "space_group": "R-3", "property": "electric field gradients and quadrupole couplings", "method": {"name": "r²SCAN+U (U = 1.7 eV on Mn)", "program": "dft", "known_error": "In our tests on 74 crystals, none a known magnet or with a U, 83 quadrupole couplings lay typically 10% from the measured ones, but small ones can be far off, and in four salts with nearly degenerate d orbitals Fe's Mössbauer splittings were mostly 1.6 to 3 times too large."}, "notes": ["The gradients are for atoms at rest. Vzz is the tensor's principal value of largest size. A coupling is the size of eQVzz/h, for the isotope's tabulated quadrupole moment Q (Stone, IAEA, INDC(NDS)-0833, 2021).", "The gradients are those of the magnetic state, whose order, uneven filling of the orbitals or slight distortion can give a site a gradient or an asymmetry that the structure's symmetry forbids. Where it makes a site's atoms differ, the largest is given. An NQR line leaves out the hyperfine field of that order, which would split it.", "The remaining notes are on the crystal's structure and ground state.", "The measured crystal that matches it was made under high pressure, and may be only metastable at normal pressure.", "In our tests on oxides of divalent Mn or Ni, the gap in r²SCAN with a U was mostly too narrow, by up to 1.8 eV.", "r²SCAN+U can choose the wrong magnetic order, or give one to a crystal that really has none."], "structure": {"cell": {"a": 5.021, "c": 14.395}, "sites": [["Mn", "6c", 0, 0, 0.1363], ["Ge", "6c", 0, 0, 0.3427], ["O", "18f", 0.0128, 0.3824, 0.9261]], "relaxed_in": "r²SCAN+U (U = 1.7 eV on Mn)", "starting_structure": "a measured one from the Crystallography Open Database"}, "values": {"sites": {"Mn": {"Vzz_1e21_V_per_m2": 1.52, "asymmetry": 0.0, "Vzz_axis": "along c", "isotope": "55Mn", "quadrupole_coupling_size_MHz": 12.1, "highest_NQR_line_MHz": 3.64}, "Ge": {"Vzz_1e21_V_per_m2": 1.55, "asymmetry": 0.0, "isotope": "73Ge", "quadrupole_coupling_size_MHz": 7.34, "highest_NQR_line_MHz": 1.22}, "O": {"Vzz_1e21_V_per_m2": -7.11, "asymmetry": 0.65, "isotope": "17O", "quadrupole_coupling_size_MHz": 4.4, "highest_NQR_line_MHz": 1.23}}}, "ground_state": {"method": "r²SCAN+U", "program": "dft", "energy_above_hull_meV_per_atom": 0, "magnetic_order": "antiferromagnetic"}, "notes_on_the_results": {"notes": ["By Löwdin's projections, Mn's d orbitals hold 5.23 electrons, and dxy + dx²−y² − (dxz + dyz)/2 − dz² is 0.00, with z along the axis of Vzz. These counts move charge from anions to cations, so they compare only between sites with like neighbours, and to about 0.03 electron. A positive imbalance makes Vzz more positive, but uneven p orbitals, which aren't counted, often outweigh it."]}, "run_times": {"this_property": ["r²SCAN+U single point with electric field gradients (10 atoms, 432 k-points, spin-polarised): 9 s on 16 vCPUs (AMD EPYC).", "r²SCAN+U single point (10 atoms, 432 k-points, spin-polarised): 15 s on 16 vCPUs (AMD EPYC).", "Together these used 6.4 vCPU-minutes."]}}